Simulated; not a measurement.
{"formula": "HfPtZn2", "space_group": "Cmcm", "property": "plasma frequency and Fermi velocity", "method": {"name": "r²SCAN", "program": "The DFT code and BoltzTraP2 26.3.1", "known_error": "In our tests on 28 metals, its plasma frequencies missed the measured ones by 13% in the median and were mostly too high, most of all in the magnets Fe and FeSn, at 1.7 and 2.6 times the measured."}, "notes": ["BoltzTraP2 interpolated the bands from 684 irreducible k-points. The sums over the Fermi surface are at 300 K, without spin–orbit coupling. The plasma frequency is Drude's, unscreened. All electrons are taken to have one mean free path λ, which isn't calculated. Correlations that make electrons heavier are left out."], "caution": "The crystal's structure or ground state is in some doubt; see the notes after the results.", "structure": {"cell": {"a": 4.234, "b": 9.309, "c": 6.632}, "sites": [["Hf", "4c", 0, 0.0826, 0.25], ["Pt", "4c", 0, 0.7876, 0.25], ["Zn", "8f", 0, 0.3751, 0.0568]], "relaxed_in": "r²SCAN", "starting_structure": "a guess, made by putting other elements into a known structure and scaling its cell"}, "values": {"plasma_frequency_eV": 4.39, "rms_fermi_velocity_1e5_m_per_s": 4.76, "resistivity_times_mean_free_path_1e-16_ohm_m2": 13.4, "lowest_plasma_frequency_eV": 4.25, "highest_plasma_frequency_eV": 4.64, "resistivity_times_mean_free_path_along_best_axis_1e-16_ohm_m2": 11.9, "resistivity_times_mean_free_path_along_worst_axis_1e-16_ohm_m2": 15.0}, "ground_state": {"method": "r²SCAN", "program": "dft", "energy_above_hull_meV_per_atom": 106, "magnetic_order": "none"}, "notes_on_the_results": {"notes": ["The plasma frequency is 4.64 eV along b, 4.25 along a and 4.25 along c, with a root mean square of 4.39. On their own k-mesh, these sums have 0.53 states per eV and atom at the Fermi level.", "The resistivity times λ is 11.9 × 10⁻¹⁶ Ω m² along b, 13.5 along c and 15.0 along a, with a harmonic mean of 13.4.", "The remaining notes are on the crystal's structure and ground state.", "Another structure of this formula, one from OQMD in space group Cmcm too but with its atoms arranged differently, lies 87 meV per atom below the crystal."]}, "run_times": {"this_property": ["r²SCAN single point with band energies (8 atoms, 400 k-points, bands at 108 k-points): 18 s on 4 vCPUs (Intel Xeon).", "r²SCAN single point with band energies, 4 runs (8 atoms, 400 k-points): from 8 s (bands at 264 k-points) to 16 s (bands at 684 k-points) on 16 vCPUs, summing to 47 s.", "BoltzTraP2, band interpolation and Boltzmann transport, 3 runs (8 atoms, 6 bands): from 6 s (108 irreducible k-points) to 7 s (684 irreducible k-points) on 4 vCPUs (Intel Xeon), summing to 20 s.", "Together these used 15 vCPU-minutes."]}}